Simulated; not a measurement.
{"material": "amorphous P₅Se₉₅", "family": "selector and phase-change alloys", "design": {"base": "Se", "second": "P", "second_percent": 5, "third": null, "third_percent": 0, "fourth": null, "fourth_percent": 0}, "nominal_atomic_percent": {"P": 5.0, "Se": 95.0}, "method": "One cell of this glass, which learned potentials quenched from the melt and DFT then relaxed. One cell's values scatter about the glass's. The melts were cooled under a load, which was chosen to bring six trial glasses near their measured densities. So fast a quench leaves more disorder than a real glass has, and the composition may really crystallise or unmix. VASP then calculated the cells in r²SCAN+rVV10 at one k-point, without spin. A cell counts as relaxed if no force is over 0.15 eV/Å. A learned potential proposes how the ions follow a strain or a field, and directions in which it slides are pinned. That can leave one cell's modulus a fifth too high. The moduli are Voigt's averages, an upper bound. Neighbours are counted within 0.4 Å of the sum of their covalent radii but not across four-membered rings, and their means are over the atoms. The mean bond length averages each kind of bond's median. The formation energy is from the elements' crystals and molecules, whose runs had their own cutoff and k-meshes, with no correction. The electrons' responses are plain r²SCAN's. The spectrum is of independent electrons on a finer mesh, with the empty bands raised by HSE06's shift. Tauc's line is fitted where α is 100,000 to 400,000 per cm. The index is at 1550 nm, from that spectrum alone. The index leaves out the defects' absorption, below the Tauc gap or under 0.25 eV in r²SCAN. A nearly gapless cell's index can be a fifth from the others'.", "check_against_measurements": {"summary": "Against measurements on chalcogenide films and glasses, this method's mean error, and its root-mean-square error in a change, were: density 3% low and 4% (32 cases, and 1 with no value); Young's modulus 14% low and 20% (32 cases); index 7% high and 11% (18 cases); dielectric constant κ 4% high and 24% (8 cases, and 2 with no value); Tauc gap 22% low and 29% (27 cases). Over amorphous materials of all sorts, they were 1% high and 2% for 50 bond lengths, and 1% high and 13% for 53 coordination numbers. Between like materials the Tauc gap did no better than predicting no change. There were too few cases to judge dielectric constant κ. No formation energy or thermal conductivity was compared.", "properties": {"density": {"bar": "met", "least_change_taken_as_resolved": "10%"}, "Young's modulus": {"bar": "missed, with an error in a change of 20%, against a bar of 13% and 44% for predicting no change", "least_change_taken_as_resolved": "22%"}, "refractive index": {"bar": "missed, with an error in a change of 11%, against a bar of 3.5% and 22% for predicting no change", "least_change_taken_as_resolved": "13%"}, "mean bond length": {"bar": "missed, with an error in a change of 2.7% among films, against a bar of 2% and 22% for predicting no change", "least_change_taken_as_resolved": "4%"}, "mean coordination number": {"bar": "missed, with an error in a change of 13% (15% among films), against a bar of 10% and 69% for predicting no change", "least_change_taken_as_resolved": "17%"}}, "failed": {"Tauc gap, between like materials": "an error in a change of 29%, against a bar of 9% and 24% for predicting no change"}}, "atoms_in_the_cell": {"P": 4, "Se": 94}, "density_g_per_cm3": 4.083, "youngs_modulus_gpa": 11.233, "mean_coordination": 2.041, "mean_bond_length_angstrom": 2.349, "formation_energy_ev_per_atom": 0.09, "bulk_modulus_gpa": 10.02, "shear_modulus_gpa": 4.277, "failures": [], "structure_from_the_learned_potential": {"cubic_cell_side_angstrom": 14.505, "positions_angstrom": {"P": [[11.278, 11.952, 6.117], [7.05, 11.808, 1.097], [2.313, 13.35, 0.7], [3.688, 1.609, 5.283]], "Se": [[0.15, 8.215, 3.06], [5.142, 10.995, 0.079], [13.013, 13.053, 11.974], [8.46, 12.716, 14.322], [14.212, 5.934, 2.645], [3.642, 5.774, 7.191], [12.601, 9.34, 3.275], [6.602, 5.411, 12.105], [10.062, 11.179, 4.337], [14.14, 0.422, 7.54], [7.085, 1.792, 11.931], [3.369, 6.542, 9.342], [11.539, 10.114, 10.212], [1.646, 8.877, 12.15], [9.324, 6.787, 10.057], [6.449, 11.717, 12.053], [4.877, 10.502, 10.643], [1.884, 6.956, 6.002], [8.836, 6.057, 12.247], [0.707, 1.542, 9.237], [7.601, 1.41, 4.491], [5.346, 6.878, 1.966], [0.06, 1.924, 5.637], [3.072, 13.835, 9.142], [12.563, 13.373, 5.135], [10.188, 6.131, 2.776], [9.615, 2.877, 1.137], [2.716, 11.553, 6.799], [4.021, 6.759, 14.447], [11.206, 2.311, 5.039], [12.089, 4.943, 8.227], [7.967, 10.231, 9.085], [11.563, 9.017, 8.129], [7.264, 9.591, 6.148], [2.828, 3.889, 11.663], [6.722, 1.41, 14.334], [11.395, 4.451, 1.775], [6.091, 7.702, 5.349], [10.012, 12.386, 7.814], [5.072, 3.053, 14.355], [4.965, 1.227, 7.123], [4.234, 2.858, 10.036], [11.747, 9.764, 1.171], [10.335, 1.371, 6.957], [7.379, 5.878, 6.017], [8.082, 0.251, 2.542], [6.568, 4.807, 8.047], [11.53, 14.302, 2.282], [10.149, 4.436, 5.235], [1.065, 11.807, 14.062], [4.589, 0.599, 10.475], [2.395, 0.405, 13.509], [8.091, 8.586, 0.439], [12.249, 8.284, 11.591], [2.013, 2.935, 6.204], [3.495, 6.383, 3.303], [0.717, 14.003, 2.191], [9.888, 4.785, 8.926], [13.161, 13.043, 1.262], [3.06, 4.102, 2.894], [14.03, 2.194, 12.468], [13.874, 9.034, 13.027], [3.049, 14.247, 4.56], [5.411, 7.397, 12.717], [7.714, 9.991, 2.304], [0.183, 7.051, 7.503], [11.848, 5.855, 6.027], [1.952, 10.565, 4.814], [10.277, 7.761, 0.765], [13.58, 2.956, 10.245], [0.651, 9.098, 8.847], [2.803, 9.647, 8.239], [8.597, 0.236, 11.232], [3.845, 11.295, 2.132], [6.908, 2.586, 7.38], [8.608, 10.868, 11.262], [6.273, 13.137, 2.751], [12.843, 10.439, 6.783], [0.681, 5.582, 0.547], [2.148, 12.626, 10.98], [13.532, 5.749, 13.408], [12.527, 3.622, 13.479], [9.395, 9.124, 5.208], [6.278, 8.777, 9.885], [14.451, 12.004, 10.452], [1.589, 5.164, 10.149], [4.88, 2.964, 3.893], [10.85, 1.133, 0.313], [2.261, 9.689, 14.246], [10.714, 1.429, 10.968], [11.721, 14.048, 10.19], [3.005, 2.103, 0.524], [3.803, 9.532, 3.823], [8.618, 14.45, 6.111]]}}, "structure_relaxed_by_dft": {"cubic_cell_side_angstrom": 14.532, "positions_angstrom": {"P": [[11.56, 11.465, 6.481], [7.204, 11.753, 1.087], [1.744, 13.532, 0.544], [3.91, 1.76, 5.374]], "Se": [[0.006, 7.604, 3.383], [5.098, 11.229, 0.26], [12.841, 13.548, 12.099], [8.548, 12.688, 14.272], [13.573, 5.438, 3.299], [3.837, 6.145, 7.39], [12.761, 9.134, 3.228], [6.631, 5.441, 12.2], [10.265, 11.349, 4.546], [14.154, 1.333, 7.628], [6.738, 1.23, 12.015], [3.668, 6.942, 9.546], [11.78, 9.573, 10.109], [1.951, 9.52, 11.989], [9.237, 6.567, 9.873], [6.518, 11.631, 12.033], [5.035, 10.819, 10.351], [1.88, 7.123, 6.258], [8.9, 5.996, 12.137], [0.585, 2.255, 9.519], [8.27, 1.159, 4.372], [5.376, 7.024, 2.003], [0.327, 2.807, 5.847], [2.572, 14.093, 9.043], [13.354, 12.759, 6.048], [8.721, 4.859, 3.275], [8.96, 2.738, 0.362], [2.544, 11.756, 6.505], [4.109, 6.965, 14.471], [12.1, 0.008, 5.109], [11.944, 4.873, 7.692], [8.1, 10.092, 9.116], [11.248, 8.5, 8.135], [7.386, 9.538, 5.981], [3.152, 4.035, 11.785], [6.322, 0.621, 14.361], [9.645, 4.881, 1.123], [6.472, 7.53, 5.295], [10.515, 12.018, 8.229], [4.897, 2.504, 14.227], [5.26, 1.139, 7.095], [4.243, 2.804, 10.046], [12.325, 9.577, 0.964], [10.91, 1.037, 6.862], [7.719, 5.944, 6.56], [8.881, 14.212, 2.689], [6.468, 4.781, 8.216], [11.814, 1.33, 2.079], [10.336, 3.922, 4.667], [0.412, 11.778, 14.475], [4.223, 0.524, 10.503], [1.407, 0.631, 13.481], [8.643, 8.743, 0.07], [13.114, 7.704, 10.879], [2.494, 3.306, 6.395], [3.624, 6.254, 3.336], [0.529, 14.219, 2.361], [9.922, 4.532, 8.82], [12.773, 13.722, 1.972], [3.454, 3.975, 2.826], [12.643, 3.093, 12.159], [14.318, 8.552, 12.616], [2.964, 0.052, 4.604], [5.57, 7.531, 12.799], [7.953, 9.852, 2.054], [0.364, 7.262, 7.931], [11.313, 5.887, 5.641], [1.687, 10.751, 4.548], [10.73, 7.86, 0.618], [13.687, 4.01, 10.197], [0.953, 9.473, 9.009], [2.939, 9.932, 7.954], [8.216, 14.367, 10.945], [4.064, 11.727, 2.316], [7.076, 2.632, 7.372], [8.642, 10.683, 11.292], [6.758, 12.999, 2.911], [12.731, 9.522, 6.626], [0.329, 4.346, 1.642], [1.71, 12.534, 10.61], [0.048, 5.619, 14.243], [12.469, 5.075, 13.361], [9.561, 9.185, 4.997], [6.168, 8.847, 9.714], [13.93, 12.266, 10.459], [1.964, 5.541, 10.443], [5.248, 2.968, 3.967], [10.927, 1.61, 14.404], [2.027, 10.031, 14.287], [10.005, 1.463, 11.119], [11.849, 0.366, 10.335], [2.681, 2.003, 0.377], [3.519, 9.723, 3.552], [8.817, 0.074, 6.413]]}}, "run_times": ["melt and quench on a learned NEP in LAMMPS, and an anneal on PET-MAD-S 1.6, 6 runs (97 to 101 atoms): 1,385 to 1,611 s each on 4 vCPUs (AMD EPYC).", "r²SCAN+rVV10 relaxation in VASP, 6 runs (97 to 101 atoms): 690 to 3,545 s each on 16 vCPUs (AMD EPYC).", "r²SCAN response to a field in VASP, 4 runs (97 to 101 atoms): 1,342 to 4,060 s each on 16 vCPUs (AMD EPYC, Intel Xeon).", "r²SCAN+rVV10 force constants in VASP, 4 runs (97 to 101 atoms): 524 to 900 s each on 16 vCPUs (AMD EPYC, Intel Xeon).", "r²SCAN+rVV10 elastic constants in VASP, 6 runs (97 to 101 atoms): 847 to 2,192 s each on 16 vCPUs (AMD EPYC, Intel Xeon).", "HSE06 levels in VASP, 4 runs (97 to 101 atoms): 195 to 367 s each on 16 vCPUs (AMD EPYC).", "r²SCAN optical spectrum in VASP, 4 runs (97 to 101 atoms): 494 to 1,038 s each on 16 vCPUs (AMD EPYC)."]}